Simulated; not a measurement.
{"formula": "SrCdZnO3", "space_group": "P2_1/m", "property": "relaxed structure and formation energy", "method": {"name": "r²SCAN", "program": "dft", "known_error": "On oxides and halides in our tests, it missed measured formation enthalpies by 0.07 eV per atom and volumes by 1% on average. Its competing phases and elements may have used any of our builds. Put on one zero, their energies agreed within 0.13 meV per atom in nine of ten, but about one magnetic run in fifty ended in another state."}, "notes": ["A learned potential took the relaxation's first steps, and DFT finished it. No distortion of lower symmetry was looked for, except any that an order of spins or orbitals brings, so the crystal may be unstable against one.", "The hull is built from a list of measured and predicted phases of these elements, in the same method. Most of those were relaxed by a learned potential and then loosely by DFT, which in a few left the potential's cell as it was.", "A label such as O1 counts that element's sites, in the structure's order.", "The formation energy is relative to fcc Sr (ferromagnetic in r²SCAN, unlike the real metal; the moments lower that metal by about 8 meV per Sr atom), hcp Cd, hcp Zn and O₂ molecules.", "Our list of phases has no other structure of this formula, so none was compared.", "The gap of an oxide of Zn, Cd, In or tetravalent Sn in r²SCAN is often half the real one."], "values": {"formation_energy_eV_per_atom": -1.926, "energy_above_hull_meV_per_atom": 42, "cohesive_energy_eV_per_atom": 4.07, "band_gap_eV": 1.72, "gap_is_direct": true, "least_direct_gap_eV": 1.72, "density_g_per_cm3": 6.45, "volume_Å3_per_atom": 13.45, "magnetic_order": "none", "dimensions_of_bonding": 3, "is_polar": false, "nearest_neighbours_Å": {"Zn–O": 1.97, "Cd–O": 2.3, "Sr–O": 2.54}, "neighbours": {"Sr": "7 O at 2.54 to 2.74 Å", "Cd": "6 O at 2.30 to 2.42 Å and 2 Zn at 2.94 Å [CdO₆ trigonal prism]", "Zn": "4 O (2 at 1.97, 1 at 1.98 and 1 at 2.05 Å) and 2 Cd at 2.94 Å [ZnO₄, with angles of 89, 103, 114 and 119°]", "O1": "1 Zn at 2.05 Å, 3 Cd (1 at 2.30 and 2 at 2.37 Å) and 2 Sr at 2.54 Å", "O2": "1 Zn at 1.98 Å, 3 Cd (1 at 2.34 and 2 at 2.42 Å) and 2 Sr at 2.57 Å", "O3": "2 Zn at 1.97 Å (114° apart) and 3 Sr (2 at 2.58 and 1 at 2.74 Å)"}, "shortest_distances_of_other_pairs_Å": {"Sr–Zn": 3.04, "Sr–Sr": 3.32, "Cd–Cd": 3.32, "Zn–Zn": 3.32, "Sr–Cd": 3.47}, "lowest_mixture_of_other_formulas": [{"formula": "SrZnO2", "space_group": "Pnma", "share_of_atoms": 0.667, "formation_energy_eV_per_atom": -2.323, "structure_is_from": "the Materials Project"}, {"formula": "CdO", "space_group": "Fm-3m", "share_of_atoms": 0.333, "formation_energy_eV_per_atom": -1.257, "structure_is_from": "the Materials Project"}], "energy_above_that_mixture_meV_per_atom": 42}, "structure": {"cell": {"a": 5.785, "b": 3.316, "c": 8.442, "beta": 94.64}, "sites": [["Sr", "2e", 0.2003, 0.25, 0.1849], ["Cd", "2e", 0.7444, 0.25, 0.4526], ["Zn", "2e", 0.2935, 0.25, 0.8356], ["O", "2e", 0.0261, 0.25, 0.661], ["O", "2e", 0.5165, 0.25, 0.6698], ["O", "2e", 0.7566, 0.25, 0.0456]], "relaxed_in": "r²SCAN", "before_relaxation": {"source": "a calculated one from the Alexandria database", "space_group": "P2_1/m", "cell": {"a": 5.871, "b": 3.362, "c": 8.563, "beta": 95.22}, "sites": [["Sr", "2e", 0.1962, 0.25, 0.186], ["Cd", "2e", 0.7439, 0.25, 0.451], ["Zn", "2e", 0.2971, 0.25, 0.8383], ["O", "2e", 0.0255, 0.25, 0.6619], ["O", "2e", 0.5176, 0.25, 0.6717], ["O", "2e", 0.758, 0.25, 0.0427]]}}, "notes_on_the_results": {"notes": ["Through its 7 O, Sr shares faces with 2 Sr, edges with 2 Sr, 4 Cd and 3 Zn, and corners with 4 Cd and 4 Zn. Through its 6 O, Cd shares edges with 4 Sr, 6 Cd and 2 Zn, and corners with 4 Sr and 2 Zn. Through its 4 O, Zn shares edges with 3 Sr and 2 Cd, and corners with 4 Sr, 2 Cd and 2 Zn (Zn–O–Zn 114°).", "No moments survive from a start with parallel spins.", "The band gap is direct, at Γ."]}, "run_times": {"relaxation_and_ground_state": ["The learned potential PET-MAD, first guess at the structure, which DFT may not use (12 atoms): 15 s on 4 vCPUs (AMD EPYC).", "r²SCAN single point, 2 runs (12 atoms): 19 s (60 k-points, spin-polarised) and 37 s (240 k-points) on 4 vCPUs (Intel Xeon).", "r²SCAN relaxation (12 atoms, 60 k-points, 7 steps): 25 s on 4 vCPUs (Intel Xeon).", "r²SCAN single point with band energies (12 atoms, 60 k-points, bands at 135 k-points): 10 s on 16 vCPUs (Intel Xeon).", "r²SCAN single point with band energies (12 atoms, 60 k-points, bands at 5 k-points): 12 s on 4 vCPUs (Intel Xeon).", "Together these used 9.9 vCPU-minutes."]}}